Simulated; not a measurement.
{"material": "amorphous SiO₂/largely crystalline HfO₂ with an oxide layer of 50% La and 50% Lu", "family": "dipole layers between amorphous silica and largely crystalline hafnia", "design": {"dopant": "La", "codopant": "Lu", "share": 50}, "added_cations_1e14_per_cm2": {"La": 3.63, "Lu": 3.63}, "method": "Learned potentials made this structure. NEP89 quenched the two films, and PET-MAD relaxed them, and then, with every mass set to 25 u, melted the middle of the stack at 5000 K, held it at 3200 K for 4.5 ps, cooled it to 1400 K in 9 ps and then to 100 K, and relaxed it. r²SCAN at 500 eV (PAW, Γ point, dipole correction) then relaxed it for up to 12 steps, towards 0.12 eV/Å. Atoms tagged 0 stayed where the potentials put them, and those tagged 2 moved as one body. The undoped stacks' and crystalline oxides' values were calculated beforehand in the DFT code, with the same PAW files. A threshold shift is the vacuum step of a blank, which is the same stack with a layer of HfO₂, less this stack's.", "check_against_measurements": "This method missed its check: for six elements, differences between mean shifts were 0.32 V off, where 0.25 was allowed and predicting no change gives 0.44. That supports a large change's direction, and not its size. The other quantities are unchecked. No measured shift was compared for Lu.", "limits": "There is no silicon channel, gate metal or fixed charge, and the layer was put at the interface by hand. The potentials have no explicit long-range electrostatics. PET-MAD's energies favour large dipoles more than r²SCAN's do, so it probably exaggerates differences between layers. The slab's free faces can set its gap. The melt's height is fixed by an assumed volume for each oxide, which the added thickness mostly repeats.", "note": "This is one small glass. Its step scatters from glass to glass by 0.6 to 1.2 V, depending on the layer, so only the mean of many is a prediction. A state's shares are as the DFT code divides it among the atoms, and another division would give other shares.", "zero_of_the_shifts": "The blank only adds HfO₂ to HfO₂, which should shift nothing, yet its vacuum step lies 0.26 ± 0.05 V from that of the stack with no layer, for an unknown cause. So the zero of these shifts is unsure by about that much, and those from the blank were mostly more negative than the measured ones.", "threshold_shift_of_all_cells_V": {"mean": -0.413, "standard_error": 0.068, "cells": 128, "mean_from_the_stack_with_no_layer": -0.148}, "r2SCAN": {"vacuum_step_hafnia_less_silica_eV": -1.686, "slab_gap_eV": 4.042, "highest_filled_state_shares": {"O": 0.9, "Si": 0.03, "Hf": 0.01, "La": 0.01, "Lu": 0.05}, "lowest_empty_state_shares": {"O": 0.37, "Si": 0.0, "Hf": 0.49, "La": 0.12, "Lu": 0.01}, "threshold_shift_V": 0.224, "largest_force_left_eV_per_angstrom": 0.064, "dopants": {"La": {"effective_coordination_number": 5.55, "oxygen_bond_angstrom": 2.455, "share_of_its_oxygens_on_Si": 0.44, "share_of_its_oxygens_on_Hf": 0.68}, "Lu": {"effective_coordination_number": 4.86, "oxygen_bond_angstrom": 2.172, "share_of_its_oxygens_on_Si": 0.59, "share_of_its_oxygens_on_Hf": 0.45}}, "Si_O_Si_bridges": 40, "oxygens_on_one_Si": 16, "O_O_bonds": 0}, "structure_from_the_learned_potentials": {"cell_angstrom": [10.5, 10.5, 29.0], "elements": "O Si O O O O O O O O O O O Si Si Si O O Si Si O O O O Si Si O Si Si O Si O Si O O O O Si O Si Si O O O Si O O O O O Si O O O O O O O Si O Si O Si O O Si Si Si Si O O O Hf O O Hf Hf O O O O O O O O O O O O Hf O O O Hf O Hf O O O O O O Hf O Hf O O Hf Hf Hf O O Hf O O O Hf Hf O O O O Hf O Hf Hf O Hf O Hf O Hf O O Hf Hf O O O Hf O O O Hf La Lu La O O O Lu O O O O La O O Lu O Lu O O La", "tags": "01100111000100001100110111110001100100111000001010010110000111100011001111121122222111212221111211212221112211212222112211212122112221122211121211111111111111111111", "positions_angstrom": [[9.02, 7.674, 5.904], [9.046, 8.366, 11.898], [3.263, 7.77, 10.701], [6.569, 7.898, 8.514], [5.704, 0.952, 7.556], [8.897, 1.108, 11.538], [10.482, 9.064, 12.055], [2.666, 1.572, 9.73], [7.184, 9.766, 5.966], [5.627, 4.313, 5.338], [6.888, 3.154, 7.222], [1.772, 2.119, 12.097], [9.786, 10.264, 5.864], [10.114, 6.482, 6.242], [3.222, 9.884, 6.184], [6.782, 3.162, 5.594], [2.255, 7.199, 13.241], [0.011, 0.783, 14.455], [4.653, 4.762, 6.604], [9.652, 3.538, 5.878], [5.561, 5.604, 10.087], [1.724, 9.422, 9.556], [3.261, 10.345, 7.736], [5.841, 2.908, 9.58], [5.59, 8.388, 16.029], [2.003, 7.774, 9.647], [1.14, 1.106, 16.774], [0.801, 10.431, 15.691], [9.175, 4.836, 8.5], [6.327, 1.685, 5.104], [5.993, 0.391, 6.032], [7.183, 10.142, 10.015], [3.635, 10.158, 14.292], [0.166, 2.249, 5.737], [3.303, 5.57, 6.179], [0.955, 6.701, 10.327], [5.41, 5.811, 7.569], [2.508, 6.942, 6.596], [2.18, 9.902, 15.007], [5.489, 4.069, 10.693], [7.76, 8.847, 9.23], [2.224, 7.022, 8.188], [3.272, 8.268, 6.104], [9.987, 6.098, 7.834], [8.67, 9.215, 6.394], [1.891, 0.118, 5.563], [8.578, 8.003, 10.353], [4.352, 3.371, 7.44], [6.385, 4.049, 12.035], [10.084, 5.055, 5.432], [0.534, 0.724, 6.266], [9.867, 4.537, 9.899], [1.067, 7.062, 5.884], [10.221, 9.341, 16.147], [8.929, 7.038, 12.785], [8.748, 9.251, 8.016], [8.274, 3.358, 5.022], [9.363, 3.619, 7.462], [5.638, 2.512, 8.029], [4.072, 3.35, 11.336], [7.538, 0.234, 11.521], [3.664, 9.359, 12.866], [0.702, 5.089, 10.651], [4.597, 10.316, 5.464], [0.81, 0.624, 7.896], [6.348, 6.304, 8.769], [2.556, 2.796, 10.856], [3.458, 7.821, 12.306], [2.168, 0.381, 8.786], [7.698, 5.417, 8.764], [6.298, 0.941, 12.204], [1.917, 4.097, 10.132], [9.244, 4.932, 16.338], [8.72, 0.974, 17.877], [7.756, 8.873, 19.32], [1.942, 0.779, 23.545], [1.886, 9.855, 19.768], [8.821, 3.514, 18.282], [3.691, 7.178, 23.976], [3.691, 9.985, 23.917], [7.19, 9.987, 23.925], [7.193, 1.928, 23.975], [3.692, 4.736, 23.922], [0.112, 3.939, 20.226], [7.235, 3.627, 20.339], [10.426, 6.504, 15.879], [8.931, 4.782, 21.969], [5.624, 3.775, 18.287], [8.94, 7.504, 22.161], [8.94, 0.782, 23.547], [5.44, 10.03, 21.964], [0.002, 3.381, 16.33], [3.838, 2.93, 16.487], [9.095, 10.248, 19.839], [0.088, 8.9, 20.354], [1.942, 6.03, 23.549], [2.873, 7.014, 16.14], [1.96, 3.273, 18.453], [8.93, 10.031, 21.963], [5.658, 1.27, 18.043], [7.189, 4.738, 23.93], [5.44, 4.782, 21.968], [5.442, 0.781, 23.549], [7.165, 5.14, 16.36], [5.39, 5.023, 19.922], [3.533, 8.808, 20.378], [3.691, 1.926, 23.975], [0.192, 3.367, 22.449], [0.163, 2.354, 18.116], [2.075, 4.835, 19.806], [1.939, 4.778, 21.967], [2.022, 4.896, 14.55], [3.693, 8.616, 22.446], [1.942, 2.252, 22.158], [5.442, 7.503, 22.164], [1.939, 10.027, 21.962], [3.578, 6.136, 14.521], [8.818, 4.922, 19.784], [0.189, 9.986, 23.915], [0.192, 7.178, 23.975], [7.404, 0.87, 20.208], [7.014, 6.154, 19.675], [0.192, 8.615, 22.445], [0.319, 0.893, 19.551], [7.191, 3.372, 22.452], [1.268, 7.377, 17.142], [7.193, 7.18, 23.978], [3.692, 3.367, 22.449], [8.965, 4.934, 14.378], [7.252, 2.187, 18.813], [0.193, 1.927, 23.974], [8.94, 6.032, 23.552], [5.444, 2.254, 22.163], [3.758, 5.977, 19.687], [5.725, 3.702, 16.142], [5.442, 6.031, 23.553], [8.942, 2.255, 22.161], [0.19, 4.736, 23.92], [1.745, 9.063, 18.012], [3.869, 2.412, 18.43], [3.823, 3.464, 20.266], [1.941, 7.501, 22.16], [3.306, 0.715, 19.208], [7.191, 8.621, 22.449], [7.009, 5.874, 13.584], [0.211, 0.617, 12.303], [5.334, 9.805, 19.418], [0.52, 4.833, 12.192], [6.654, 2.268, 15.176], [3.796, 1.245, 14.054], [0.25, 6.18, 13.693], [4.656, 6.839, 12.79], [9.148, 6.094, 18.18], [5.428, 7.0, 15.242], [5.394, 8.203, 17.635], [1.928, 2.773, 14.899], [1.266, 6.133, 18.639], [7.886, 9.404, 12.477], [5.435, 2.418, 13.248], [4.8, 9.62, 15.312], [7.46, 7.352, 17.93], [7.225, 8.736, 16.021], [4.926, 4.449, 14.474], [8.234, 0.226, 15.62]]}, "structure_after_r2SCAN": {"cell_angstrom": [10.5, 10.5, 29.0], "elements": "O Si O O O O O O O O O O O Si Si Si O O Si Si O O O O Si Si O Si Si O Si O Si O O O O Si O Si Si O O O Si O O O O O Si O O O O O O O Si O Si O Si O O Si Si Si Si O O O Hf O O Hf Hf O O O O O O O O O O O O Hf O O O Hf O Hf O O O O O O Hf O Hf O O Hf Hf Hf O O Hf O O O Hf Hf O O O O Hf O Hf Hf O Hf O Hf O Hf O O Hf Hf O O O Hf O O O Hf La Lu La O O O Lu O O O O La O O Lu O Lu O O La", "tags": "01100111000100001100110111110001100100111000001010010110000111100011001111121122222111212221111211212221112211212222112211212122112221122211121211111111111111111111", "positions_angstrom": [[9.02, 7.674, 5.904], [9.105, 8.395, 11.856], [3.293, 7.744, 10.61], [6.569, 7.898, 8.514], [5.704, 0.952, 7.556], [8.954, 1.145, 11.368], [10.55, 9.072, 11.928], [2.664, 1.588, 9.714], [7.184, 9.766, 5.966], [5.627, 4.313, 5.338], [6.888, 3.154, 7.222], [1.795, 2.188, 12.065], [9.786, 10.264, 5.864], [10.114, 6.482, 6.242], [3.222, 9.884, 6.184], [6.782, 3.162, 5.594], [2.294, 7.195, 13.144], [0.052, 0.748, 14.28], [4.653, 4.762, 6.604], [9.652, 3.538, 5.878], [5.553, 5.617, 10.074], [1.723, 9.433, 9.558], [3.261, 10.345, 7.736], [5.848, 2.908, 9.574], [5.619, 8.374, 15.889], [1.991, 7.779, 9.629], [1.14, 1.018, 16.616], [0.832, 10.364, 15.501], [9.175, 4.836, 8.5], [6.327, 1.685, 5.104], [5.993, 0.391, 6.032], [7.168, 10.136, 10.002], [3.694, 10.14, 14.148], [0.166, 2.249, 5.737], [3.303, 5.57, 6.179], [0.939, 6.709, 10.31], [5.41, 5.811, 7.569], [2.508, 6.942, 6.596], [2.232, 9.878, 14.837], [5.498, 4.085, 10.664], [7.753, 8.842, 9.221], [2.224, 7.022, 8.188], [3.272, 8.268, 6.104], [9.987, 6.098, 7.834], [8.67, 9.215, 6.394], [1.891, 0.118, 5.563], [8.559, 7.997, 10.352], [4.352, 3.371, 7.44], [6.419, 4.046, 11.981], [10.084, 5.055, 5.432], [0.534, 0.724, 6.266], [9.864, 4.524, 9.896], [1.067, 7.062, 5.884], [10.259, 9.252, 15.903], [8.987, 7.1, 12.788], [8.748, 9.251, 8.016], [8.274, 3.358, 5.022], [9.363, 3.619, 7.462], [5.638, 2.512, 8.029], [4.077, 3.388, 11.297], [7.604, 0.273, 11.459], [3.766, 9.317, 12.744], [0.709, 5.094, 10.609], [4.597, 10.316, 5.464], [0.81, 0.624, 7.896], [6.348, 6.304, 8.769], [2.571, 2.838, 10.812], [3.51, 7.785, 12.206], [2.168, 0.381, 8.786], [7.698, 5.417, 8.764], [6.396, 0.968, 12.206], [1.933, 4.127, 10.063], [9.243, 4.853, 16.228], [8.711, 0.855, 17.71], [7.735, 8.729, 19.216], [1.917, 0.667, 23.397], [1.868, 9.762, 19.627], [8.799, 3.412, 18.12], [3.666, 7.066, 23.829], [3.666, 9.873, 23.77], [7.164, 9.875, 23.778], [7.167, 1.816, 23.828], [3.666, 4.624, 23.775], [0.091, 3.823, 20.086], [7.219, 3.488, 20.193], [10.445, 6.405, 15.797], [8.906, 4.67, 21.821], [5.62, 3.654, 18.155], [8.915, 7.392, 22.014], [8.915, 0.67, 23.4], [5.414, 9.918, 21.816], [0.006, 3.312, 16.188], [3.86, 2.872, 16.344], [9.075, 10.12, 19.685], [0.067, 8.79, 20.218], [1.916, 5.918, 23.402], [2.891, 6.984, 16.02], [1.941, 3.16, 18.294], [8.905, 9.919, 21.816], [5.632, 1.15, 17.932], [7.164, 4.626, 23.783], [5.415, 4.67, 21.821], [5.417, 0.669, 23.401], [7.155, 5.173, 16.305], [5.372, 4.886, 19.783], [3.505, 8.702, 20.236], [3.666, 1.814, 23.828], [0.167, 3.255, 22.302], [0.145, 2.237, 17.951], [2.051, 4.701, 19.65], [1.914, 4.666, 21.819], [2.064, 4.861, 14.448], [3.668, 8.504, 22.299], [1.917, 2.14, 22.01], [5.416, 7.391, 22.016], [1.913, 9.915, 21.814], [3.606, 6.107, 14.408], [8.796, 4.795, 19.641], [0.164, 9.874, 23.767], [0.167, 7.066, 23.828], [7.4, 0.754, 20.06], [6.986, 6.015, 19.525], [0.167, 8.503, 22.298], [0.291, 0.787, 19.403], [7.166, 3.26, 22.305], [1.283, 7.29, 17.029], [7.168, 7.068, 23.83], [3.667, 3.255, 22.301], [8.955, 4.9, 14.282], [7.248, 2.05, 18.65], [0.168, 1.815, 23.827], [8.915, 5.92, 23.405], [5.418, 2.142, 22.016], [3.745, 5.829, 19.519], [5.74, 3.7, 16.055], [5.417, 5.919, 23.406], [8.916, 2.143, 22.014], [0.165, 4.624, 23.773], [1.679, 8.999, 17.869], [3.851, 2.299, 18.277], [3.807, 3.329, 20.122], [1.916, 7.389, 22.012], [3.275, 0.608, 19.056], [7.166, 8.509, 22.302], [7.035, 5.894, 13.48], [0.266, 0.632, 12.134], [5.322, 9.706, 19.288], [0.544, 4.811, 12.146], [6.694, 2.278, 15.111], [3.834, 1.221, 13.895], [0.295, 6.173, 13.634], [4.685, 6.766, 12.654], [9.16, 6.005, 18.082], [5.442, 7.004, 15.077], [5.393, 8.151, 17.48], [1.947, 2.727, 14.769], [1.27, 6.024, 18.506], [8.003, 9.486, 12.465], [5.466, 2.442, 13.199], [4.858, 9.633, 15.186], [7.436, 7.206, 17.783], [7.257, 8.678, 15.887], [4.963, 4.44, 14.38], [8.256, 0.143, 15.36]]}, "run_times": ["melt and quench of 2 cells with the learned potential PET-MAD, 64 runs (164 atoms): 2,017 to 5,329 s each on 4 vCPUs (AMD EPYC, Intel Xeon).", "r²SCAN relaxation, 128 runs (164 atoms): 129 to 757 s each on 16 vCPUs (AMD EPYC, Intel Xeon).", "HSE06 single point, 4 runs (164 atoms): 446 to 732 s each on 16 vCPUs (AMD EPYC, Intel Xeon)."]}